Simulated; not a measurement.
{"formula": "Nb3Zn3C", "space_group": "Fd-3m", "property": "plasma frequency and Fermi velocity", "method": {"name": "r²SCAN", "program": "The DFT code and BoltzTraP2 26.3.1", "known_error": "In our tests on 28 metals, its plasma frequencies missed the measured ones by 13% in the median and were mostly too high, most of all in the magnets Fe and FeSn, at 1.7 and 2.6 times the measured."}, "notes": ["BoltzTraP2 interpolated the bands from 328 irreducible k-points. The sums over the Fermi surface are at 300 K, without spin–orbit coupling. The plasma frequency is Drude's, unscreened. All electrons are taken to have one mean free path λ, which isn't calculated. Correlations that make electrons heavier are left out."], "values": {"plasma_frequency_eV": 1.62, "rms_fermi_velocity_1e5_m_per_s": 2.19, "resistivity_times_mean_free_path_1e-16_ohm_m2": 44.4}, "structure": {"origin_choice": 2, "cell": {"a": 11.72}, "sites": [["Nb", "48f", 0.4445, 0.125, 0.125], ["Zn", "16c", 0, 0, 0], ["Zn", "32e", 0.2067, 0.2067, 0.2067], ["C", "16d", 0.5, 0.5, 0.5]], "relaxed_in": "r²SCAN", "starting_structure": "a calculated one from the Alexandria database"}, "ground_state": {"method": "r²SCAN", "program": "dft", "energy_above_hull_meV_per_atom": 0, "magnetic_order": "none"}, "notes_on_the_results": {"notes": ["On their own k-mesh, these sums have 0.30 states per eV and atom at the Fermi level."]}, "run_times": {"this_property": ["r²SCAN single point with band energies, 9 runs (28 atoms, 5×5×5 k-mesh): from 16 s (bands at 29 k-points) to 91 s (bands at 320 k-points) on 16 vCPUs, summing to 7.5 min.", "BoltzTraP2, band interpolation and Boltzmann transport, 5 runs (28 atoms, 7 bands): from 2 s (29 irreducible k-points) to 7 s (328 irreducible k-points) on 4 vCPUs (AMD EPYC), summing to 19 s.", "Together these used 2.0 vCPU-hours."]}}